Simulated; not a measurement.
{"series": "Ru(CH3CH(CH2)CH3)F4* → Ru(CH3C(CH2)CH3)F4* + H* (CH3CH(CH2)CH3 is isobutyl, C4H9), on the clean faces of conductors", "what_changes": "the face", "about": "These values are gathered from the members' own records, and the series may have further members that aren't given here. A pair of members is compared in the methods that have both. The methods disagree on it if two put it in opposite orders, each by more than any stated margin, and it's otherwise too close to tell if one is within that margin. Signs are counted likewise. A percentage is null where the mean size is within the margin. Agreement between methods doesn't show that they're right.", "quantities": [{"quantity": "the reaction's energy, in eV", "methods_and_checks": ["Plane-wave PAW DFT. rev-vdW-DF2 made the structures and vibrations, from starts that learned potentials proposed, and r²SCAN+rVV10, optB88-vdW and RPBE are single points on those structures. optB88-vdW is close kin to rev-vdW-DF2, so their agreement shows little, and RPBE has no dispersion, so it binds large fragments too weakly. A star marks what is adsorbed. Each fragment is alone in its cell on a clean face, where a film that grows is crowded and rough. Energies are electronic, with no zero-point energy unless they say so. Against 9 binding energies of H, O and small molecules on Ru, Rh and Ir, derived from measurements, the mean absolute error was 0.33 eV (29% of the mean size) in rev-vdW-DF2, 0.49 (43%) in r²SCAN+rVV10, 0.33 (29%) in optB88-vdW and 0.29 (25%) in RPBE. In rev-vdW-DF2, all of them were too strong. RPBE's error is mostly that of NH₃ and two alkanes, which it binds too weakly or not at all. In rev-vdW-DF2, 7 differences between them of over 0.2 eV (0.61 on average) were 25% off, and 100% had the right sign. So rev-vdW-DF2 missed our pass mark (0.2 eV and 25%, with differences under 50% off and 85% right in sign). Trends between faces are barely tested. No measured case had a halogen, a precursor or a large ligand, or was on Mo or a compound. In all 26 whole reactions that were checked against tabulated enthalpies (of metal halides, carbonyls and RuO₄), all four methods put the way from the gaseous precursor to the film too far uphill, by a mean 1.6 to 1.9 eV a molecule (47% to 57% of the mean size). Their spread doesn't show this error, and how it's shared among the steps is unknown."], "members": [{"member": "RuAl(100)", "rev-vdW-DF2": -0.27, "r²SCAN+rVV10": -0.24, "optB88-vdW": -0.34, "RPBE": -0.05}, {"member": "RuAl(110)", "rev-vdW-DF2": -0.57, "r²SCAN+rVV10": -0.8, "optB88-vdW": -0.44, "RPBE": -0.42}], "agreement": {"margin": 0.05, "all methods but RPBE": {"on_each_member's_sign": {"agree": 2, "disagree": 0}, "on_each_pair's_order": {"agree": 1, "disagree": 0}}, "all methods": {"on_each_member's_sign": {"agree": 1, "disagree": 0, "too_close_to_tell": 1}, "on_each_pair's_order": {"agree": 1, "disagree": 0}}, "r²SCAN+rVV10 against rev-vdW-DF2": {"on_each_member's_sign": {"agree": 2, "disagree": 0}, "on_each_pair's_order": {"agree": 1, "disagree": 0}, "mean_difference": -0.1, "mean_absolute_difference_as_percent_of_the_mean_size": 31.0, "mean_absolute_difference_in_changes_between_members_as_percent_of_their_mean_size": 86.7}, "optB88-vdW against rev-vdW-DF2": {"on_each_member's_sign": {"agree": 2, "disagree": 0}, "on_each_pair's_order": {"agree": 1, "disagree": 0}, "mean_difference": 0.03, "mean_absolute_difference_as_percent_of_the_mean_size": 23.8, "mean_absolute_difference_in_changes_between_members_as_percent_of_their_mean_size": 66.7}, "RPBE against rev-vdW-DF2": {"on_each_member's_sign": {"agree": 1, "disagree": 0, "too_close_to_tell": 1}, "on_each_pair's_order": {"agree": 1, "disagree": 0}, "mean_difference": 0.185, "mean_absolute_difference_as_percent_of_the_mean_size": 44.0, "mean_absolute_difference_in_changes_between_members_as_percent_of_their_mean_size": 23.3}}}, {"quantity": "the barrier, as the rise from the reactants to the highest of them, the top and the products, in eV", "methods_and_checks": ["Plane-wave PAW DFT. rev-vdW-DF2 made the structures and vibrations, from starts that learned potentials proposed, and r²SCAN+rVV10, optB88-vdW and RPBE are single points on those structures. optB88-vdW is close kin to rev-vdW-DF2, so their agreement shows little, and RPBE has no dispersion, so it binds large fragments too weakly. A star marks what is adsorbed. Each fragment is alone in its cell on a clean face, where a film that grows is crowded and rough. Energies are electronic, with no zero-point energy unless they say so. Against 15 barriers of small molecules on Ru, Rh, Ir and NiAl, derived from measurements (three are those of functionals that match molecular beams, one of them RPBE), the mean absolute error was 0.41 eV (46% of the mean size) in rev-vdW-DF2, 0.50 (55%) in r²SCAN+rVV10, 0.35 (39%) in optB88-vdW and 0.16 (18%) in RPBE. On average rev-vdW-DF2 put the 7 from the gas 0.56 eV (77%) too low, the 5 splittings on the surface 0.29 eV (31%) too low and the 3 recombinations 0.28 eV (22%) too high. In rev-vdW-DF2, 29 differences between them of over 0.2 eV (0.87 on average) were 58% off, and 86% had the right sign. So rev-vdW-DF2 missed our pass mark (0.2 eV and 25%, with differences under 50% off and 85% right in sign). RPBE met it. Trends between faces are barely tested. No measured case had a halogen, a precursor or a large ligand, or was on Mo or a silicide. In all 26 whole reactions that were checked against tabulated enthalpies (of metal halides, carbonyls and RuO₄), all four methods put the way from the gaseous precursor to the film too far uphill, by a mean 1.6 to 1.9 eV a molecule (47% to 57% of the mean size). Their spread doesn't show this error, and how it's shared among the steps is unknown."], "members": [{"member": "RuAl(100)", "rev-vdW-DF2": 1.99, "r²SCAN+rVV10": 2.16, "optB88-vdW": 1.96, "RPBE": 2.41}, {"member": "RuAl(110)", "rev-vdW-DF2": 0.77, "r²SCAN+rVV10": 0.85, "optB88-vdW": 0.77, "RPBE": 1.27}], "agreement": {"margin": 0.05, "all methods but RPBE": {"on_each_member's_sign": {"agree": 2, "disagree": 0}, "on_each_pair's_order": {"agree": 1, "disagree": 0}}, "all methods": {"on_each_member's_sign": {"agree": 2, "disagree": 0}, "on_each_pair's_order": {"agree": 1, "disagree": 0}}, "r²SCAN+rVV10 against rev-vdW-DF2": {"on_each_member's_sign": {"agree": 2, "disagree": 0}, "on_each_pair's_order": {"agree": 1, "disagree": 0}, "mean_difference": 0.125, "mean_absolute_difference_as_percent_of_the_mean_size": 9.1, "mean_absolute_difference_in_changes_between_members_as_percent_of_their_mean_size": 7.4}, "optB88-vdW against rev-vdW-DF2": {"on_each_member's_sign": {"agree": 2, "disagree": 0}, "on_each_pair's_order": {"agree": 1, "disagree": 0}, "mean_difference": -0.015, "mean_absolute_difference_as_percent_of_the_mean_size": 1.1, "mean_absolute_difference_in_changes_between_members_as_percent_of_their_mean_size": 2.5}, "RPBE against rev-vdW-DF2": {"on_each_member's_sign": {"agree": 2, "disagree": 0}, "on_each_pair's_order": {"agree": 1, "disagree": 0}, "mean_difference": 0.46, "mean_absolute_difference_as_percent_of_the_mean_size": 33.3, "mean_absolute_difference_in_changes_between_members_as_percent_of_their_mean_size": 6.6}}}]}